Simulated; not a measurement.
{"formula": "HoMnO3", "space_group": "P6_3cm", "property": "magnetic ordering temperature, exchange couplings and magnons", "method": {"name": "r²SCAN+U (U = 1.7 eV on Mn) fit to collinear orders' energies, with a classical Monte Carlo", "program": "Our DFT code and UppASD 6.0.2", "known_error": "On oxides and fluorides with a U it was mostly too low, and came within a quarter of the measured ordering temperature for 7 of 9 in our first test but only 1 of 11 in a second, where it gave 0.1 to 2 times the measured one, and it was far too high for a ferromagnetic iodide."}, "notes": ["These values belong to the calculated collinear order, which may well not be the real one, and another order would have others.", "The couplings are from the energies of collinear orders, with the relaxed crystal held. 15 runs were made, in cells of up to 60 atoms. The k-meshes have 16 to 32 points.", "The model leaves out anisotropy, which can hold a collinear order against a small gain.", "The Curie–Weiss temperature is much rougher than an ordering temperature, and can have the wrong sign where couplings compete.", "A coupling's neighbours are the number of such pairs that an atom of its first site has, on average.", "With the same couplings, quantum spins S would have mean-field and Curie–Weiss temperatures (S + 1)/S times as large as these classical ones.", "With a U the couplings and magnons may still be too strong. Classical spins order too low, which can hide that in the temperature.", "The remaining notes are on the crystal's structure and ground state.", "Ho is calculated as trivalent, with its 4f electrons held in the core, so their moment and levels are left out. Its PAW file is pslibrary's, regenerated with an added f projector that was set by agreement with VASP.", "In our tests on oxides, the gap in r²SCAN with a U missed measured ones by 0.5 eV on average, and was about as often too wide as too narrow.", "r²SCAN+U can choose the wrong magnetic order, or give one to a crystal that really has none."], "caution": "Some of these results are doubtful; see the notes after them.", "values": {"curie_temperature_without_4f_moments_K": null, "mean_field_temperature_without_4f_moments_K": null, "curie_weiss_temperature_without_4f_moments_K": -118, "model_keeps_the_order": false, "magnon_bandwidth_meV": null, "mean_spins_with_what_they_induce_μB": {"Mn": 4.0}, "chief_couplings": [{"pair": "Mn–Mn", "distance_Å": 3.52, "neighbours": 4, "spins": "67% opposed", "J_meV": -6.31}, {"pair": "Mn–Mn", "distance_Å": 3.52, "neighbours": 2, "spins": "67% opposed", "J_meV": -6.12}, {"pair": "Mn–Mn", "distance_Å": 6.06, "neighbours": 2, "spins": "parallel", "J_meV": 0.35}, {"pair": "Mn–Mn", "distance_Å": 6.1, "neighbours": 4, "spins": "parallel", "J_meV": 1.18}, {"pair": "Mn–Mn", "distance_Å": 7.04, "neighbours": 2, "spins": "67% opposed", "J_meV": 0.83}]}, "structure": {"cell": {"a": 6.103, "c": 11.412}, "sites": [["Ho", "2a", 0, 0, 0], ["Ho", "4b", "1/3", "2/3", 0.0455], ["Mn", "6c", 0.3336, 0, 0.2759], ["O", "2a", 0, 0, 0.3001], ["O", "4b", "1/3", "2/3", 0.2553], ["O", "6c", 0.3054, 0, 0.1122], ["O", "6c", 0.3606, 0, 0.4394]], "relaxed_in": "r²SCAN+U (U = 1.7 eV on Mn)", "starting_structure": "a measured one from the Crystallography Open Database"}, "measured": ["The measured magnetic order of its Mn atoms is antiferromagnetic, with the Mn moments at 120° in each layer, by neutron diffraction, on a single crystal, at low temperature (Vajk et al., arXiv:cond-mat/0502006, 2005).", "The measured magnetic order of its Ho atoms is antiferromagnetic, at low temperature (quoted by Meier et al., arXiv:1208.1316, 2012). The calculation holds the 4f electrons of Ho in the core, and so leaves out their moments.", "The measured Néel temperature of its Mn atoms is about 72 K, by neutron diffraction, on a single crystal (Vajk et al., arXiv:cond-mat/0502006, 2005).", "A real order can be non-collinear, or repeat over a longer distance than any of the few arrangements that are calculated."], "ground_state": {"method": "r²SCAN+U", "program": "our DFT code", "energy_above_hull_meV_per_atom": 0, "magnetic_order_without_4f_moments": "ferrimagnetic", "kind_of_order_is_decided_in_this_method": false}, "notes_on_the_results": {"notes": ["They are fitted to E = −Σ J e·e over pairs of unit vectors, so a positive J favours parallel spins. There are 9 couplings, out to 7.0 Å, which take in those of longer bonds. Of the couplings, 4 are too small to tell from none, and taken as none. The fit has no separate term for one bond within that reach, at 7.05 Å, so its coupling is either missing or taken in by others. The fit misses the energies by 0.37 meV per spin, where those energies span 25 meV per spin. With only 7 of the couplings it misses by 0.72, so the others may be standing in for something else, and the results are rough. The 4f spins of Ho are left out, since those electrons are held in the core. So these results are for the other spins alone. In the real crystal the 4f spins couple to those, which can change the order, its temperature and its magnons, most where the other spins' own couplings are weak.", "All of one atom's couplings add up to: Mn +17.3 meV. In such a sum each counts as positive where it favours this order. In the model, parallel spins lie 24 meV per spin above this order, with the structure held.", "Cooled in UppASD, the model ends in a spiral or canted state, 3.0 meV per spin below this order. That gain is 25.6% of the cooled state's energy. In that state the Mn–Mn pairs at 3.52 Å that are parallel in this order have a mean cosine of −0.50, and the Mn–Mn pairs at 3.52 Å that are opposed in this order have a mean cosine of −0.50.", "In a classical Monte Carlo (UppASD) the cooled state orders at 41 K, against 90 K in mean field. Since that state isn't the collinear order that was calculated, neither of its temperatures is given as a value. In one direction its order has next to no stiffness, since its layers or chains are hardly coupled or since couplings cancel, and a lone layer or chain of such spins never quite orders. So the Monte Carlo's figure is only an estimate: the temperature at which the order spreads across the finite sample that was simulated, or across one of its layers. Whether and where the real crystal orders would depend on its anisotropy and on quantum fluctuations, which are left out. In a ferrimagnet the Curie–Weiss temperature describes only the susceptibility far above the transition, and says little about the transition itself.", "The remaining notes are on the crystal's structure and ground state.", "The magnetic order is undecided, since the lowest states are too close to rank with confidence.", "The gap depends on the order: in r²SCAN+U and on the same k-points, another state, with opposed spins and no net moment, has a gap that is 0.06 eV wider."]}, "run_times": {"this_property": ["Our DFT code, r²SCAN+U single point, 2 runs (30 atoms, 32 k-points, spin-polarised): 54 to 61 s each on 4 vCPUs (AMD EPYC).", "Our DFT code, r²SCAN+U single point, 13 runs (spin-polarised): from 21 s (30 atoms, 32 k-points) to 61 s (60 atoms, 16 k-points) on 16 vCPUs (AMD EPYC), summing to 9.9 min.", "UppASD, classical Heisenberg Monte Carlo temperature scan with the model's ground state (6 spins and 42 couplings per cell, supercells of some thousands of spins): 56 s on 16 vCPUs (AMD EPYC).", "Together these used 3.0 vCPU-hours."]}}